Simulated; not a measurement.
{"formula": "CH3O7PrS", "space_group": "P4_3", "property": "effective masses", "method": {"name": "r²SCAN+rVV10 without spin–orbit coupling or phonons, as the bare bands' conductivity masses, averaged over each edge's carriers at 300 K", "program": "Our DFT code and BoltzTraP2 26.3.1"}, "notes": ["A carrier's mass is the harmonic mean over directions.", "The distance to the next band is the least at one k-point, among the states within 0.1 eV of the edge.", "Real 4f levels, which are left out, can lie within the gap, and then take the place of a band edge.", "The remaining notes are on the crystal's structure and ground state.", "Pr is calculated as trivalent, with its 4f electrons held in the core, so their moment and levels are left out. Its PAW file is pslibrary's, regenerated with an added f projector that was set by agreement with VASP.", "Pr's filled 4f level can really lie above the anions' bands, and narrow the gap greatly.", "The gap in r²SCAN+rVV10 is usually too narrow, unless a real 4f level lies inside it."], "caution": "Some of these results are doubtful; see the notes after them.", "structure": {"cell": {"a": 6.903, "c": 11.646}, "sites": [["Pr", "4a", 0.1092, 0.3533, 0], ["H", "4a", 0.0039, 0.8348, 0.9575], ["H", "4a", 0.1715, 0.5944, 0.7739], ["H", "4a", 0.3728, 0.5363, 0.8206], ["C", "4a", 0.0913, 0.8434, 0.0359], ["S", "4a", 0.2567, 0.384, 0.3106], ["O", "4a", 0.0084, 0.8577, 0.3227], ["O", "4a", 0.1363, 0.3259, 0.2116], ["O", "4a", 0.1352, 0.4662, 0.4015], ["O", "4a", 0.1366, 0.6909, 0.0882], ["O", "4a", 0.2108, 0.6441, 0.6058], ["O", "4a", 0.2392, 0.5618, 0.8445], ["O", "4a", 0.3998, 0.5336, 0.2744]], "relaxed_in": "r²SCAN+rVV10", "starting_structure": "a measured one from the Crystallography Open Database"}, "values": {"electron_mass_mₑ": 6.7, "electron_masses_by_direction_mₑ": {"in the ab plane": 36, "along c": 2.6}, "electron_density_of_states_mass_mₑ": 7.7, "effective_density_of_conduction_states_at_300_K_per_cm3": 5.4e+20, "conduction_bottom_at": "Γ", "distance_to_the_next_conduction_band_eV": 0.01, "hole_mass_mₑ": 4.3, "hole_masses_by_direction_mₑ": {"in the ab plane": 6.7, "along c": 2.5}, "hole_density_of_states_mass_mₑ": 3.9, "effective_density_of_valence_states_at_300_K_per_cm3": 1.9e+20, "valence_top_at": "M", "distance_to_the_next_valence_band_eV": 0.05}, "ground_state": {"method": "r²SCAN+rVV10", "program": "our DFT code", "energy_above_hull_meV_per_atom": 25, "magnetic_order_without_4f_moments": "none"}, "notes_on_the_results": {"on_the_method": {"known_error": "We have no test on bands as narrow as its electrons' and holes', whose masses depend strongly on the functional, and whose real carriers often hop as small polarons."}}, "run_times": {"this_property": ["Our DFT code, r²SCAN+rVV10 single point with band energies, 5 runs (52 atoms, 16 k-points): from 21 s (bands at 21 k-points) to 2.9 min (bands at 320 k-points) on 16 vCPUs (AMD EPYC), summing to 9.4 min.", "BoltzTraP2, band interpolation and Boltzmann transport (52 atoms, 12 bands, 306 irreducible k-points): 5 s on 4 vCPUs (AMD EPYC).", "Together these used 2.5 vCPU-hours."]}}